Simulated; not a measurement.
{"formula": "Ba3SrO4", "space_group": "Pm-3m", "property": "large polarons", "method": {"name": "r²SCAN, by Fröhlich's model and Feynman's solution of it, from the band masses, the Born charges and the vibrations at Γ", "program": "dft", "known_error": "In our tests on six simple semiconductors and halides, the electrons' coupling lay within 20% of the value that follows from measurements in five (listed by Devreese, arXiv:cond-mat/0004497) and was half of it in CuCl (whose measured phonon we took from memory), and holes, edges of d or f bands and compounds of Pb, Bi or Po weren't tested."}, "notes": ["Masses are in electron masses, at the polar phonons' energy from each band edge, and α is the Fröhlich coupling. The model leaves out short-range forces, which can trap a carrier whatever its α.", "The remaining notes are on the crystal's structure and ground state.", "The gap in r²SCAN is typically 20 to 30% too narrow, by our tests."], "caution": "Some of these results are doubtful; see the notes after them.", "values": {"electron_frohlich_coupling": null, "electron_polaron_binding_meV": null, "electron_polaron_mass_m_e": null, "hole_frohlich_coupling": null, "hole_polaron_binding_meV": null, "hole_polaron_mass_m_e": null, "mean_longitudinal_polar_phonon_meV": null}, "structure": {"cell": {"a": 5.462}, "sites": [["Ba", "3c", 0, 0.5, 0.5], ["Sr", "1a", 0, 0, 0], ["O", "1b", 0.5, 0.5, 0.5], ["O", "3d", 0.5, 0, 0]], "relaxed_in": "r²SCAN", "starting_structure": "a calculated one from the Materials Project"}, "ground_state": {"method": "r²SCAN", "program": "dft", "energy_above_hull_meV_per_atom": 36, "magnetic_order": "none"}, "notes_on_the_results": {"notes": ["A vibration at Γ is imaginary, at 79i cm⁻¹, so the crystal would distort. That vibration's kinetic energy is 78% O and 21% Sr.", "ε∞ is 3.80. What follows is for the undistorted crystal, and leaves out any vibration that stays imaginary with the long wave's own field. By the others, 1/ε∞ − 1/ε₀, as a mean over directions, is 0.374, which is over 1/ε∞, as it can be only in an unstable crystal. The longitudinal polar modes that screen most lie between 6 and 52 meV. One mean stands for them only roughly. Of all this, only ε∞ counts as a value.", "Electrons, at Γ: the conductivity mass is 0.53, and α uses ⟨√m⟩² = 0.54, over 3 bands. Summed over the polar modes, α is 7.77, and with a mean phonon of 22 meV the length √(ħ/2mω) is 17.8 Å. The polaron is bound by 208 meV, and its mass is 16. The bands' mixing, which is left out, would make the polaron heavier. The polaron's binding and mass are unsure, since so strongly coupled a carrier may well trap itself and hop, which a large polaron's model doesn't describe. None of these numbers for the electrons counts as a value, since the crystal would distort.", "Holes, at Γ: the conductivity mass is 1.2, and α uses ⟨√m⟩² = 1.4, over 3 bands. Summed over the polar modes, α is 12.51, and with a mean phonon of 22 meV the length √(ħ/2mω) is 11.0 Å. The polaron is bound by 435 meV, and its mass is 670. With the band's anisotropy, the coupling is taken to add to the polaron's mass as α = 13.99 would in a round band. The bands' mixing, which is left out, would make the polaron heavier. By direction and band, the masses run from about 0.39 to 4.1 or more, so one mass stands for them only roughly. The polaron's binding and mass are unsure, since so strongly coupled a carrier may well trap itself and hop, which a large polaron's model doesn't describe. None of these numbers for the holes counts as a value, since the crystal would distort.", "The remaining notes are on the crystal's structure and ground state.", "Another structure of this formula, one from Alexandria in space group Cmmm, lies 13 meV per atom below the crystal."]}, "run_times": {"this_property": ["r²SCAN DFPT Γ-point phonons, permittivity and Born charges with their ground state (8 atoms, 5×5×5 k-mesh, further k-points of its own for the field's response): 16 s on 16 vCPUs (AMD EPYC).", "r²SCAN single point with band energies (8 atoms, 54 k-points, bands at 49 k-points): 9 s on 4 vCPUs (AMD EPYC).", "Together these used 4.9 vCPU-minutes."]}}